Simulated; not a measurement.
{"formula": "Ag2ZnGa", "space_group": "Imm2", "property": "relaxed structure and formation energy", "method": {"name": "r²SCAN", "program": "dft", "known_error": "On alloys and other crystals with few anions or none in our tests, it missed measured formation enthalpies by 0.05 eV per atom and volumes by 1.5% on average. Its competing phases and elements may have used any of our builds. Put on one zero, their energies agreed within 0.13 meV per atom in nine of ten, but about one magnetic run in fifty ended in another state."}, "notes": ["The hull is built from a list of measured and predicted phases of these elements, in the same method. Most of those were relaxed by a learned potential and then loosely by DFT, which in a few left the potential's cell as it was.", "In our tests the cohesive energies of 22 transition metals missed by 0.4 eV per atom on average, and a compound carries its elements' errors in proportion.", "The states at the Fermi level are averaged over about 0.1 eV.", "The formation energy is relative to fcc Ag, hcp Zn and α-Ga."], "caution": "Some of these results are doubtful; see the notes after them.", "structure": {"cell": {"a": 2.933, "b": 8.765, "c": 5.055}, "sites": [["Ag", "4d", 0, 0.2528, 0], ["Zn", "2a", 0, 0, 0.3295], ["Ga", "2b", 0, 0.5, 0.3344]], "relaxed_in": "r²SCAN", "before_relaxation": {"source": "a calculated one from the Alexandria database", "space_group": "C2", "cell": {"a": 9.232, "b": 5.084, "c": 3.053, "beta": 108.39}, "sites": [["Ag", "4c", 0.2472, 0, 0.7455], ["Zn", "2a", 0, 0.1678, 0], ["Ga", "2b", 0, 0.6609, 0.5]]}}, "values": {"formation_energy_eV_per_atom": -0.005, "energy_above_hull_meV_per_atom": 30, "cohesive_energy_eV_per_atom": 2.52, "band_gap_eV": 0.0, "states_at_fermi_level_per_eV_per_atom": 0.25, "unenhanced_sommerfeld_coefficient_mJ_per_K2_per_mol_of_atoms": 0.59, "density_g_per_cm3": 8.97, "volume_Å3_per_atom": 16.24, "magnetic_order": "none", "dimensions_of_bonding": 3, "is_polar": true, "nearest_neighbours_Å": {"Ag–Ga": 2.75, "Ag–Zn": 2.75}, "neighbours": {"Ag": "3 Ga (1 at 2.75 and 2 at 2.79 Å), 3 Zn (2 at 2.75 and 1 at 2.77 Å) and 6 Ag (4 at 2.92 and 2 at 2.93 Å) [anticuboctahedron]", "Zn": "6 Ag (4 at 2.75 and 2 at 2.77 Å), 4 Ga (2 at 2.90 and 2 at 2.94 Å) and 2 Zn at 2.93 Å [anticuboctahedron]", "Ga": "6 Ag (2 at 2.75 and 4 at 2.79 Å), 4 Zn (2 at 2.90 and 2 at 2.94 Å) and 2 Ga at 2.93 Å [anticuboctahedron]"}, "lowest_mixture_of_other_formulas": [{"formula": "Ag4ZnGa", "space_group": "Pnma", "share_of_atoms": 0.545, "formation_energy_eV_per_atom": -0.036, "structure_is_from": "Alexandria"}, {"formula": "Ag6Zn7", "space_group": "R-3m", "share_of_atoms": 0.295, "formation_energy_eV_per_atom": -0.052, "structure_is_from": "Alexandria"}, {"formula": "Ga", "share_of_atoms": 0.159}], "energy_above_that_mixture_meV_per_atom": 30}, "notes_on_the_results": {"notes": ["DFT reaches this structure both by itself and after a learned potential has taken the relaxation's first steps. No distortion of lower symmetry was looked for, except any that an order of spins or orbitals brings, so the crystal may be unstable against one.", "The crystal's relaxation began in space group C2 with 4 atoms in the primitive cell, and ended within 0.03 Å of the higher symmetry of space group Imm2.", "Learned potentials relaxed some other structures of this formula and put them higher, and DFT didn't calculate them, so one may still be lower. The nearest is in space group Fm-3m, and is estimated to lie about 55 meV per atom higher.", "The relaxed crystal is itself among the listed phases, one from Alexandria.", "No lower state came from starting with parallel spins."]}, "run_times": {"relaxation_and_ground_state": ["The learned potential PET-MAD, first guess at the structure, which DFT may not use (4 atoms): 12 s on 4 vCPUs (Intel Xeon).", "r²SCAN single point, 5 runs (4 atoms): from 5 s to 11 s (both of those: 135 k-points, spin-polarised) on 4 vCPUs (Intel Xeon), summing to 39 s.", "r²SCAN relaxation, 2 runs (4 atoms): 14 s (243 k-points, 4 steps) and 37 s (540 k-points, 7 steps) on 4 vCPUs (Intel Xeon Platinum 8259CL).", "r²SCAN relaxation (4 atoms, 3,645 k-points, 5 steps): 12 s on 16 vCPUs (AMD EPYC).", "r²SCAN single point with band energies (4 atoms, 800 k-points, bands at 485 k-points): 8 s on 16 vCPUs (AMD EPYC).", "Together these used 12 vCPU-minutes."]}}